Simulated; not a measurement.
{"formula": "RbAg2VO4", "space_group": "I-42m", "property": "electric field gradients and quadrupole couplings", "method": {"name": "r²SCAN", "program": "dft", "known_error": "In our tests on 74 crystals, 83 quadrupole couplings of various elements lay typically 10% from the measured ones, and within 25% four times in five, though small ones can be far off."}, "notes": ["The gradients are for atoms at rest. Vzz is the tensor's principal value of largest size. A coupling is the size of eQVzz/h, for the isotope's tabulated quadrupole moment Q (Stone, IAEA, INDC(NDS)-0833, 2021).", "The remaining notes are on the crystal's structure and ground state.", "r²SCAN puts Cu's and Ag's filled d levels too high, so such a compound's gap is typically 0.8 to 1.5 eV too narrow, and can close."], "structure": {"cell": {"a": 5.852, "c": 7.388}, "sites": [["Rb", "2a", 0, 0, 0], ["Ag", "4d", 0, 0.5, 0.25], ["V", "2b", 0, 0, 0.5], ["O", "8i", 0.1699, 0.1699, 0.3645]], "relaxed_in": "r²SCAN", "starting_structure": "a calculated one from the Alexandria database"}, "values": {"sites": {"Rb": {"Vzz_1e21_V_per_m2": -1.22, "asymmetry": 0.0, "isotope": "87Rb", "quadrupole_coupling_size_MHz": 3.92, "highest_NQR_line_MHz": 1.96}, "Ag": {"Vzz_1e21_V_per_m2": 11.0, "asymmetry": 0.0}, "V": {"Vzz_1e21_V_per_m2": -1.05, "asymmetry": 0.0, "Vzz_axis": "along c", "isotope": "51V", "quadrupole_coupling_size_MHz": 1.32, "highest_NQR_line_MHz": 0.282}, "O": {"Vzz_1e21_V_per_m2": -3.49, "asymmetry": 0.53, "isotope": "17O", "quadrupole_coupling_size_MHz": 2.16, "highest_NQR_line_MHz": 0.617}}}, "ground_state": {"method": "r²SCAN", "program": "dft", "energy_above_hull_meV_per_atom": 17, "magnetic_order": "none"}, "notes_on_the_results": {"notes": ["By Löwdin's projections, V's d orbitals hold 3.31 electrons, and dxy + dx²−y² − (dxz + dyz)/2 − dz² is 0.00, with z along the axis of Vzz. These counts move charge from anions to cations, so they compare only between sites with like neighbours, and to about 0.03 electron. A positive imbalance makes Vzz more positive, but uneven p orbitals, which aren't counted, often outweigh it."]}, "run_times": {"this_property": ["r²SCAN single point with electric field gradients (8 atoms, 7×7×7 k-mesh): 20 s on 4 vCPUs (Intel Xeon).", "r²SCAN single point (8 atoms, 7×7×7 k-mesh): 20 s on 4 vCPUs (Intel Xeon).", "Together these used 2.7 vCPU-minutes."]}}